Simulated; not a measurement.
{"formula": "Ga2AmCl8", "space_group": "P2/c", "property": "Bader charges", "method": {"name": "r²SCAN+rVV10, with Bader's analysis of the density", "program": "our DFT code", "known_error": "In our tests on over 100 crystals, our DFT code's and VASP's mean charges of an element differed by 0.01 e in the median, and by about 0.3 e at most, in perchlorates, where our DFT code's match a calculation with all the electrons."}, "notes": ["A Bader charge is not an oxidation state: in a salt it's usually smaller, and in an alloy it also counts how the atoms share the space.", "Our own script averages the atoms' charges, and gives any maximum of the density on a bond between two like atoms of a non-metal or metalloid to those atoms.", "The values leave out spin–orbit coupling.", "The remaining notes are on the crystal's structure and ground state.", "Nearly all the compounds of Am from which the hull is built are copies of like elements' compounds, so a missing competing phase is likelier than usual.", "A partly filled 5f shell has several states in r²SCAN, and a calculation can end in one that is up to 0.1 eV per atom above the lowest, with another gap and another ranking of the magnetic orders. In our tests against measurement, r²SCAN bound trivalent americium too weakly, by about 0.8 eV for each Am atom, and tetravalent by 0.4. So it can make americium divalent where it really isn't.", "The ground state's moments on americium are the spins alone, without the orbital moments that spin–orbit coupling brings. In trivalent americium, the usual kind, the orbital moment cancels the spin, so americium may really have no moment.", "r²SCAN puts the filled 5f levels of americium too high and the empty ones too low, so the real gap may be much wider than r²SCAN's, as it was by 1.5 to 2 eV in our tests of three dioxides.", "The ground state's two gaps alone don't show whether spin–orbit coupling has inverted the bands.", "With spin–orbit coupling a gap in r²SCAN+rVV10 is usually too narrow, unless the bands are inverted, so it needn't be nearer the real one than the gap without.", "r²SCAN+rVV10 can choose the wrong magnetic order, or give one to a crystal that really has none."], "caution": "The crystal's structure or ground state is in some doubt; see the notes after the results.", "structure": {"cell": {"a": 6.645, "b": 6.943, "c": 12.853, "beta": 92.35}, "sites": [["Ga", "4g", 0.1785, 0.2474, 0.4128], ["Am", "2e", 0, 0.6752, 0.25], ["Cl", "4g", 0.1323, 0.3385, 0.1215], ["Cl", "4g", 0.2686, 0.0045, 0.8238], ["Cl", "4g", 0.2273, 0.1644, 0.5761], ["Cl", "4g", 0.352, 0.5023, 0.3697]], "relaxed_in": "r²SCAN+rVV10", "starting_structure": "a guess, made by putting other elements into another crystal's structure, with its cell estimated from like compounds, by learned potentials and a fit to DFT's volumes"}, "values": {"mean_charges_e": {"Ga": 1.65, "Am": 1.59, "Cl": -0.61}, "mean_basin_volumes_Å3": {"Ga": 10.7, "Am": 22.6, "Cl": 31.0}}, "ground_state": {"method": "r²SCAN+rVV10", "program": "our DFT code", "energy_above_hull_meV_per_atom": 0, "magnetic_order": "ferromagnetic", "kind_of_order_is_decided_in_this_method": false}, "notes_on_the_results": {"notes": ["The remaining notes are on the crystal's structure and ground state.", "The crystal's relaxation moved far from the starting structure.", "The magnetic order is undecided, since the lowest states are too close to rank with confidence.", "The gap depends on the order: in r²SCAN+rVV10 and on the same k-points, another state, with opposed spins and no net moment, has a gap that is 0.07 eV wider."]}, "run_times": {"this_property": ["Our DFT code, r²SCAN+rVV10 single point with Bader charges (22 atoms, 64 k-points, spin-polarised): 1.8 min on 16 vCPUs (Intel Xeon)."]}}